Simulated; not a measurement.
{"formula": "KHIBr", "space_group": "Pm", "property": "effective masses", "method": {"name": "r²SCAN+rVV10 without spin–orbit coupling or phonons, as the bare bands' conductivity masses, averaged over each edge's carriers at 300 K", "program": "The DFT code and BoltzTraP2 26.3.1", "known_error": "In our tests against HSE06 with spin–orbit coupling, r²SCAN's mean masses were 8% off for the electrons of 12 semiconductors and 13% off for the holes of nine, which were mostly too light."}, "notes": ["The layers lie in the ab plane.", "A carrier's mass is the harmonic mean over directions.", "The distance to the next band is the least at one k-point, among the states within 0.1 eV of the edge.", "Spin–orbit coupling on its heavy atoms can change the masses markedly.", "Coordinates of k are in the reciprocal axes of the conventional cell.", "The remaining notes are on the crystal's structure and ground state.", "The gap of a halide in r²SCAN+rVV10 is typically 25 to 35% too narrow, by our tests.", "With spin–orbit coupling a gap in r²SCAN+rVV10 is usually too narrow, so it needn't be nearer the real one than the gap without."], "values": {"electron_mass_mₑ": 0.4, "electron_masses_by_direction_mₑ": {"along [101]": 0.25, "along b": 0.52, "at 21° from [10−1]": 0.62}, "electron_mass_within_layers_mₑ": 0.5, "electron_density_of_states_mass_mₑ": 0.42, "effective_density_of_conduction_states_at_300_K_per_cm3": 6.8e+18, "conduction_bottom_at": "Γ", "distance_to_the_next_conduction_band_eV": 0.86, "hole_mass_mₑ": 0.87, "hole_masses_by_direction_mₑ": {"along [101]": 0.33, "along b": 3.7, "at 21° from [10−1]": 9.5}, "hole_mass_within_layers_mₑ": 2.0, "hole_density_of_states_mass_mₑ": 2.7, "effective_density_of_valence_states_at_300_K_per_cm3": 1.1e+20, "valence_top_at": "zone-boundary point k = (0, 0.5, 0)", "distance_to_the_next_valence_band_eV": 0.02}, "structure": {"cell": {"a": 4.746, "b": 4.624, "c": 6.78, "beta": 100.58}, "sites": [["K", "1a", 0, 0, 0], ["H", "1b", 0.1522, 0.5, 0.5383], ["I", "1b", 0.4515, 0.5, 0.8335], ["Br", "1b", 0.925, 0.5, 0.3499]], "relaxed_in": "r²SCAN+rVV10", "starting_structure": "a calculated one from the Alexandria database"}, "ground_state": {"method": "r²SCAN+rVV10", "program": "dft", "energy_above_hull_meV_per_atom": 65, "magnetic_order": "none"}, "run_times": {"this_property": ["r²SCAN+rVV10 single point with band energies (4 atoms, 60 k-points, bands at 108 k-points): 10 s on 4 vCPUs (Intel Xeon).", "r²SCAN+rVV10 single point with band energies, 4 runs (4 atoms, 60 k-points): from 5 s (bands at 292 k-points) to 9 s (bands at 320 k-points) on 16 vCPUs (Intel Xeon), summing to 27 s.", "BoltzTraP2, band interpolation and Boltzmann transport (4 atoms, 4 bands, 625 irreducible k-points): 7 s on 4 vCPUs (Intel Xeon).", "Together these used 8.3 vCPU-minutes."]}}